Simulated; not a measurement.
{"formula": "Ba6Ag5Ga", "space_group": "Immm", "property": "electric field gradients and quadrupole couplings", "method": {"name": "r²SCAN", "program": "dft", "known_error": "In our tests on 74 crystals, 83 quadrupole couplings of various elements lay typically 10% from the measured ones, and within 25% four times in five, though small ones can be far off."}, "notes": ["The gradients are for atoms at rest. Vzz is the tensor's principal value of largest size. A coupling is the size of eQVzz/h, for the isotope's tabulated quadrupole moment Q (Stone, IAEA, INDC(NDS)-0833, 2021). A site's number counts its element's sites in the structure's order."], "caution": "Some of these results are doubtful; see the notes after them.", "structure": {"cell": {"a": 5.758, "b": 8.221, "c": 17.269}, "sites": [["Ba", "4g", 0, 0.2542, 0], ["Ba", "8l", 0, 0.2477, 0.3358], ["Ag", "2b", 0, 0.5, 0.5], ["Ag", "4i", 0, 0, 0.1676], ["Ag", "4j", 0.5, 0, 0.3337], ["Ga", "2c", 0.5, 0.5, 0]], "relaxed_in": "r²SCAN", "starting_structure": "a calculated one from the Alexandria database"}, "values": {"sites": {"Ba1": {"Vzz_1e21_V_per_m2": 3.23, "asymmetry": 0.57, "isotope": "137Ba", "quadrupole_coupling_size_MHz": 18.4, "highest_NQR_line_MHz": 9.71}, "Ba2": {"Vzz_1e21_V_per_m2": -3.22, "asymmetry": 0.02, "isotope": "137Ba", "quadrupole_coupling_size_MHz": 18.4, "highest_NQR_line_MHz": 9.18}, "Ag1": {"Vzz_1e21_V_per_m2": -2.39, "asymmetry": 0.21}, "Ag2": {"Vzz_1e21_V_per_m2": 1.2, "asymmetry": 0.38}, "Ag3": {"Vzz_1e21_V_per_m2": 0.94, "asymmetry": 0.08}, "Ga": {"Vzz_1e21_V_per_m2": 0.95, "asymmetry": 0.45, "Vzz_axis": "along a", "isotope": "69Ga", "quadrupole_coupling_size_MHz": 3.92, "highest_NQR_line_MHz": 2.02}}}, "ground_state": {"method": "r²SCAN", "program": "dft", "energy_above_hull_meV_per_atom": 49, "magnetic_order": "none"}, "notes_on_the_results": {"notes": ["At Ga, a coarser mesh of k-points changes the gradient by 8%.", "By Löwdin's projections, Ga's p orbital along the axis of Vzz holds 0.73 electrons, and the two across it 0.75 each on average. These counts move charge from anions to cations, so they compare only between sites with like neighbours, and to about 0.03 electron. In our tests an imbalance of under 0.2 electron followed the gradient poorly.", "At Ba1, Ba2, Ag1, Ag2 and Ag3, a coarser mesh of k-points may change the gradient by up to a quarter, or by 0.04 × 10²¹ V/m² where it is small."]}, "run_times": {"this_property": ["r²SCAN single point with electric field gradients, 2 runs (12 atoms): 13 s (480 k-points) and 16 s (240 k-points) on 16 vCPUs (AMD EPYC).", "r²SCAN single point (12 atoms, 240 k-points): 17 s on 16 vCPUs (AMD EPYC).", "Together these used 12 vCPU-minutes."]}}